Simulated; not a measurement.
{"formula": "C10H13N5O4", "space_group": "P2_1", "property": "relaxed structure and formation energy", "method": {"name": "r²SCAN+rVV10", "program": "dft", "known_error": "On molecular and organic crystals with hydrogen in our tests, none with a Hubbard U, it put 14 formation energies 0.1 eV per atom below their measured enthalpies, and made volumes 5% too small, on average. Its competing phases and elements may have used any of our builds. Put on one zero, their energies agreed within 0.13 meV per atom in nine of ten, but about one magnetic run in fifty ended in another state."}, "notes": ["The hull is built from a list of measured and predicted phases of these elements, in the same method. Most of those were relaxed by a learned potential and then loosely by DFT, which in a few left the potential's cell as it was.", "The formation energy leaves out zero-point energy, which matters with so much hydrogen, and in our tests those of compounds rich in N–H bonds lay 0.06 to 0.19 eV per atom below their measured enthalpies.", "The cohesive energy is relative to free atoms, and not to free molecules.", "An organic compound can lie far above the hull and still keep, since its bonds change only over high barriers.", "The groups are judged by their atoms' distances, and leave out bonds to metals.", "A label such as C1 counts that element's sites, in the structure's order.", "The formation energy is relative to graphite, H₂ molecules, O₂ molecules and N₂ molecules.", "Our list of phases has no other structure of this formula, so none was compared.", "In a crystal of molecules, the gap in r²SCAN+rVV10 was typically 35 to 45% narrower than by G₀W₀ in our tests."], "values": {"formation_energy_eV_per_atom": -0.3, "energy_above_hull_meV_per_atom": 220, "cohesive_energy_eV_per_atom": 4.76, "band_gap_eV": 3.64, "gap_is_direct": false, "least_direct_gap_eV": 3.81, "density_g_per_cm3": 1.63, "volume_Å3_per_atom": 8.49, "magnetic_order": "none", "covalent_groups_of_non_metals_per_formula_unit": {"C10H13N5O4": 1}, "dimensions_of_bonding": 0, "is_polar": true, "nearest_neighbours_Å": {"H–O": 0.98, "H–N": 1.02, "C–H": 1.08, "C–N": 1.31, "C–O": 1.4}, "neighbours": {"C1, C3 and C7": "1 H at 1.09 to 1.10 Å, 1 O at 1.41 to 1.45 Å and 2 C at 1.51 to 1.53 Å", "C2 and C9": "1 H at 1.08 Å and 2 N at 1.31 to 1.37 Å (N–C–N 113 to 128°)", "C4 and C10": "2 N at 1.33 to 1.37 Å and 1 C at 1.40 to 1.41 Å", "C5": "1 H at 1.09 Å, 1 O at 1.40 Å, 1 N at 1.46 Å and 1 C at 1.53 Å", "C6": "2 H at 1.10 Å (107° apart), 1 O at 1.42 Å and 1 C at 1.51 Å (O–C–C 109°)", "C8": "1 N at 1.38 Å and 2 C at 1.40 and 1.41 Å", "H1": "1 O at 0.99 Å, facing 1 N at 1.94 Å (O–H···N 161°)", "H2, H3, H5, H6, H7, H8, H9 and H10": "1 C at 1.08 to 1.10 Å", "H4": "1 O at 0.98 Å, facing 1 O at 1.75 Å (O–H···O 165°)", "H11": "1 N at 1.02 Å, facing 1 N at 2.05 Å (N–H···N 165°)", "H12": "1 N at 1.03 Å, facing 1 O at 1.80 Å (N–H···O 170°)", "H13": "1 O at 1.00 Å, facing 1 N at 1.71 Å (O–H···N 165°)", "O1, O2 and O4": "1 H at 0.98 to 1.00 Å and 1 C at 1.41 to 1.42 Å", "O3": "2 C at 1.40 and 1.45 Å (111° apart)", "N1": "3 C (2 at 1.37 and 1 at 1.46 Å)", "N2, N3 and N4": "2 C at 1.31 to 1.38 Å (104 to 121° apart)", "N5": "2 H at 1.02 and 1.03 Å (119° apart) and 1 C at 1.33 Å"}, "lowest_mixture_of_other_formulas": [{"formula": "NH4CH2O2N", "space_group": "Ibam", "share_of_atoms": 0.688, "formation_energy_eV_per_atom": -0.731, "structure_is_from": "the Materials Project"}, {"formula": "C", "share_of_atoms": 0.234}, {"formula": "C3H6N6", "space_group": "P2_1/c", "share_of_atoms": 0.078, "formation_energy_eV_per_atom": -0.23}], "energy_above_that_mixture_meV_per_atom": 220}, "structure": {"cell": {"a": 4.713, "b": 10.152, "c": 11.579, "beta": 101.13}, "sites": [["C", "2a", 0.0097, 0, 0.4153], ["C", "2a", 0.0142, 0.9857, 0.1116], ["C", "2a", 0.0555, 0.1469, 0.3982], ["C", "2a", 0.117, 0.8059, 0.2161], ["C", "2a", 0.1937, 0.4647, 0.7003], ["C", "2a", 0.2303, 0.8065, 0.7507], ["C", "2a", 0.2398, 0.6914, 0.6693], ["C", "2a", 0.2502, 0.8061, 0.1184], ["C", "2a", 0.2899, 0.6105, 0.2748], ["C", "2a", 0.415, 0.6936, 0.1034], ["H", "2a", 0.0413, 0.1972, 0.5633], ["H", "2a", 0.082, 0.5806, 0.9127], ["H", "2a", 0.0831, 0.7843, 0.8112], ["H", "2a", 0.1625, 0.3879, 0.4845], ["H", "2a", 0.2119, 0.9437, 0.4284], ["H", "2a", 0.1427, 0.8924, 0.6982], ["H", "2a", 0.2144, 0.1588, 0.3416], ["H", "2a", 0.3378, 0.3838, 0.6873], ["H", "2a", 0.3121, 0.5294, 0.3364], ["H", "2a", 0.3803, 0.714, 0.6066], ["H", "2a", 0.3566, 0.0852, 0.9923], ["H", "2a", 0.4535, 0.2424, 0.0515], ["H", "2a", 0.4728, 0.4301, 0.1732], ["O", "2a", 0.1574, 0.2173, 0.5028], ["O", "2a", 0.1369, 0.4836, 0.4908], ["O", "2a", 0.3559, 0.5779, 0.7387], ["O", "2a", 0.4863, 0.3332, 0.1865], ["N", "2a", 0.0326, 0.4219, 0.7897], ["N", "2a", 0.1317, 0.712, 0.2986], ["N", "2a", 0.1826, 0.9199, 0.0539], ["N", "2a", 0.424, 0.5964, 0.1843], ["N", "2a", 0.4417, 0.1761, 0.9838]], "relaxed_in": "r²SCAN+rVV10", "before_relaxation": {"source": "a measured one from the Crystallography Open Database", "space_group": "P2_1", "cell": {"a": 4.825, "b": 10.282, "c": 11.823, "beta": 99.3}, "sites": [["C", "2a", 0.0049, 0, 0.4106], ["C", "2a", 0.0226, 0.9769, 0.1135], ["C", "2a", 0.0437, 0.1455, 0.3921], ["C", "2a", 0.123, 0.8028, 0.2175], ["C", "2a", 0.186, 0.4621, 0.7007], ["C", "2a", 0.2339, 0.8016, 0.751], ["C", "2a", 0.2415, 0.6863, 0.6727], ["C", "2a", 0.2504, 0.8004, 0.121], ["C", "2a", 0.2928, 0.6117, 0.2767], ["C", "2a", 0.4096, 0.688, 0.1057], ["H", "2a", 0.031, 0.1869, 0.544], ["H", "2a", 0.059, 0.5599, 0.908], ["H", "2a", 0.105, 0.7869, 0.807], ["H", "2a", 0.17, 0.4009, 0.486], ["H", "2a", 0.171, 0.9509, 0.421], ["H", "2a", 0.177, 0.8769, 0.706], ["H", "2a", 0.183, 0.1579, 0.346], ["H", "2a", 0.317, 0.3899, 0.687], ["H", "2a", 0.326, 0.5479, 0.336], ["H", "2a", 0.365, 0.7019, 0.617], ["H", "2a", 0.372, 0.0909, 0.992], ["H", "2a", 0.469, 0.2259, 0.04], ["H", "2a", 0.476, 0.4099, 0.17], ["O", "2a", 0.1341, 0.2176, 0.4936], ["O", "2a", 0.1421, 0.4849, 0.4963], ["O", "2a", 0.3417, 0.5736, 0.741], ["O", "2a", 0.4917, 0.3261, 0.189], ["N", "2a", 0.0232, 0.4179, 0.788], ["N", "2a", 0.1384, 0.7121, 0.3007], ["N", "2a", 0.1857, 0.9114, 0.0557], ["N", "2a", 0.4236, 0.594, 0.1862], ["N", "2a", 0.4542, 0.1692, 0.9824]]}}, "measured": ["Measured at an unlisted temperature: a = 4.825 Å, b = 10.282 Å, c = 11.823 Å and β = 99.30° (Lai and Marsh, Acta Crystallographica B, 1972; COD 5000018). The relaxed volume is 6.1% smaller. In the measured cell, the relaxed fractional coordinates put every atom but H within 0.15 Å of its measured place, and every H within 0.24 Å. A measured place of H is often rough, above all where it was found with X-rays, which hardly see H and put it too near the atom that it is bonded to."], "notes_on_the_results": {"notes": ["DFT reaches this structure both by itself and after a learned potential has taken the relaxation's first steps. No distortion of lower symmetry was looked for, except any that an order of spins or orbitals brings, so the crystal may be unstable against one.", "Its volume ends 6% smaller than in the measured structure from which it began. The calculation leaves out thermal and zero-point expansion.", "The strongest bonds, judged by their lengths, form separate C₁₀H₁₃O₄N₅ groups, and the shortest contact between those is H–N at 1.71 Å. Between atoms other than H it is O–N at 2.69 Å.", "No moments survive from a start with parallel spins.", "The band gap is indirect, from the zone-boundary point k = (0.5, 0, −0.5) to Γ. The least direct gap lies at the zone-boundary point k = (0.5, 0, 0). Here k is in the reciprocal axes of the conventional cell."]}, "run_times": {"relaxation_and_ground_state": ["The learned potential PET-MAD, first guess at the structure, which DFT may not use (64 atoms): 39 s on 4 vCPUs (AMD EPYC).", "r²SCAN+rVV10 single point, 2 runs (64 atoms, 20 k-points, spin-polarised): 28 to 31 s each on 16 vCPUs (Intel Xeon).", "r²SCAN+rVV10 relaxation, 5 runs (64 atoms): from 11 s (20 k-points, 2 steps) to 51 s (84 k-points, 2 steps) on 16 vCPUs (Intel Xeon), summing to 3.1 min.", "r²SCAN+rVV10 single point with band energies, 2 runs (64 atoms, 20 k-points): 26 s (bands at 26 k-points) and 33 s (bands at 59 k-points) on 16 vCPUs (Intel Xeon).", "Together these used 84 vCPU-minutes."]}}